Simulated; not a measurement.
{"material": "A free film of body-centred tetragonal (P4₂/mnm) ZnO with (100) faces, 6 layers of cations thick, in a 2×1 cell, at its crystal's own lattice, with 2 × (H2O taken up) on each face of the cell", "series": ["A free film of a compound in the phase body-centred tetragonal (P4₂/mnm) with (100) faces, 6 layers of cations thick, in a 2×1 cell, at its crystal's own lattice, with 2 × (H2O taken up) on each face of the cell. What changes is the compound.", "A free film of body-centred tetragonal (P4₂/mnm) ZnO with (100) faces, 6 layers of cations thick, in a 2×1 cell, at its crystal's own lattice, with n × (H2O taken up) on each face of the cell. What changes is the number n.", "A free film of body-centred tetragonal (P4₂/mnm) ZnO with (100) faces, 6 layers of cations thick, in a 2×1 cell, at its crystal's own lattice, with both faces ended alike. What changes is the ending."], "method": "Plane-wave PAW DFT in VASP 6.6.1, with static nuclei and a 600 eV cutoff, on a neutral periodic film of Zn24O28H8 with 14 Å of vacuum and a dipole correction. It was cut from the crystal's r²SCAN+rVV10 structure (indexed on a cell of 5.492, 5.492 and 3.254 Å at 90.0°, 90.0° and 90.0°), with a face of 6.509 × 5.492 Å at 90.0°. Energies are on a 3×2 k-mesh that is shifted off Γ. Levels are on a 3×4 one with Γ, which can miss a band's edge, and so are HSE06's energies, as differences from r²SCAN+rVV10's. One-shot HSE06 is HSE06's energy and levels on r²SCAN+rVV10's orbitals, without self-consistency. There is no vibrational energy, substrate or electrode. The learned potential PET-MAD, with an electrostatic term of ours, relaxed 740 arrangements of a face on 2 cuts of the crystal, with the inside held, and then 64 whole films. With its steps, r²SCAN+rVV10 relaxed 5 structures, and this is the lowest that keeps the phase. The others ended +0.01, +0.64, +0.76 and +0.80 eV from it. No larger cell was searched, and no other phase unless the film fell into it. Its cations were cut only as they can be in the face's smallest cell. Every atom was free, with no symmetry. The other functionals' values are single points on that structure and on its crystal's. By our own marks, a film keeps its phase if at most a twentieth of its middle layers' bonds break, as few are new, and as vectors they lie within 0.35 Å of the crystal's on average. A bond that moves by over 1.2 Å counts as broken.", "known_errors": ["r²SCAN+rVV10's adsorption energies of water, with no vibrations, against 10 heats measured on oxides' powders: 39% off on average (our mark is 25%), and 10 are too large in size; the changes between them are 59% off (mark 50%), and 26 of 33 go the right way. This missed our marks.", "r²SCAN+rVV10's adsorption energies of water and ammonia, with no vibrations, against 6 from thermal desorption off single faces of TiO2 and MgO: 24% off on average (our mark is 25%), and 5 are too large in size; the changes between them are 40% off (mark 50%), and 6 of 6 go the right way. This met our marks.", "r²SCAN+rVV10's surface energies with water, against 7 measured on powders: 62% off on average (our mark is 25%), and 0 are too large in size; the changes between them are 92% off (mark 50%), and 13 of 17 go the right way. This missed our marks.", "The crystals' ionisation energies in HSE06, one-shot or self-consistent, against 9 from photoemission on oxides and GaN: 7% off on average (our mark is 10%), and 3 are too large in size; the changes between them are 71% off (mark 50%), and 24 of 27 go the right way. This missed our marks.", "A search with twice the effort, from another seed, found a lower form, by over 0.02 J/m², in 3 of 34 films with an ending or moved ions that keep their phase. The largest gain was 0.09 J/m², or 8% of their mean surface energy.", "The records give the forms so found, but a film with no such start may have missed as much.", "With hydrogen on the faces, the levels depend on which of several nearly tied arrangements is lowest. In 33 of our first 94 watered films with several forms, those within 0.1 eV of each other differed by over 0.5 eV in the vacuum's step, and by up to 1.9 eV, or 30% of an ionisation energy.", "In PBEsol, Quantum ESPRESSO's energies for each area differ from VASP's by 1.1% on average, in 82 of our bare films.", "On average over the 27 of our bare ZnO films that had both, one-shot HSE06 differs from self-consistent HSE06 by 0.4% in the energy for each area, +0.32 eV (+5.0%) in the ionisation energy and +0.09 eV (+3.4%) in the gap."], "thickness_at_the_crystal's_density_nm": 1.65, "r²SCAN+rVV10_phase": "Of the 48 bonds that its middle has as cut, it has broken 0, and it has made 0 new. As vectors they lie 0.04 Å from the crystal's. The coordination there is 4.0. So it keeps its phase.", "energies": {"about": "The film's energy over that of its crystal and the gases, for the area of its two faces, so it's their mean. The cell takes up 4 H2O, as free molecules at 0 K.", "surface_energy_J_per_m2": {"r²SCAN+rVV10": -0.214, "r²SCAN": -0.284, "PBEsol": -0.297, "LDA": -0.411, "one-shot HSE06": -0.293}, "the_compound's_usual_phase": "wurtzite (P6₃mc)", "the_film's_energy_over_that_phase's_crystal_and_the_gases_meV_per_cation": {"r²SCAN+rVV10": 36.9, "r²SCAN": 12.7, "PBEsol": 6.8, "LDA": -3.4, "one-shot HSE06": -3.7}, "its_own_crystal's_part_of_that_meV_per_cation": {"r²SCAN+rVV10": 76.7, "r²SCAN": 65.5, "PBEsol": 61.9, "LDA": 73.0, "one-shot HSE06": 50.7}, "coverage": "5.60 × (H2O taken up) per nm²", "energy_of_the_change_from_the_bare_film_eV": {"for": "each (H2O taken up)", "r²SCAN+rVV10": -1.268, "r²SCAN": -1.174, "PBEsol": -1.083, "LDA": -1.327, "one-shot HSE06": -1.074, "methods_agree_on_the_sign": "yes"}}, "r²SCAN+rVV10_stress": {"about": "The film's stress beyond its crystal's, as the mean of its two faces. It's positive where a face would shrink, and x is along the cell's first axis.", "surface_stress_N_per_m": {"xx": 1.63, "yy": 1.52, "xy": 0.02}}, "levels_eV": {"the_top's_vacuum_over_the_bottom's": {"r²SCAN+rVV10": 0.0, "r²SCAN": 0.0, "PBEsol": 0.0, "LDA": 0.0}, "about_the_edges": "Against the vacuum beside each face. The film's own edges are its last filled and first empty levels, wherever in the film they lie. The crystal's edges are those of the bulk, placed by the mean potential at the middle layers' cations, so they leave out surface states and confinement.", "the_film's_own_edges": {"r²SCAN+rVV10": {"top": {"ionisation_energy": 5.37, "electron_affinity": 3.89}, "bottom": {"ionisation_energy": 5.37, "electron_affinity": 3.89}, "gap": 1.48}, "one-shot HSE06": {"top": {"ionisation_energy": 6.46, "electron_affinity": 3.57}, "bottom": {"ionisation_energy": 6.46, "electron_affinity": 3.57}, "gap": 2.89}}, "the_crystal's_edges": {"r²SCAN+rVV10": {"top": {"ionisation_energy": 5.32, "electron_affinity": 4.16}, "bottom": {"ionisation_energy": 5.32, "electron_affinity": 4.16}, "gap": 1.16}, "one-shot HSE06": {"top": {"ionisation_energy": 6.4, "electron_affinity": 3.8}, "bottom": {"ionisation_energy": 6.4, "electron_affinity": 3.8}, "gap": 2.6}}, "change_in_the_crystal's_ionisation_energy_from_the_bare_film_as_the_faces'_mean": {"r²SCAN+rVV10": -0.76, "one-shot HSE06": -0.77, "methods_agree_on_the_sign": "yes"}}, "r²SCAN+rVV10_structure": {"about": "Coordinations are Hoppe's effective ones, with their weighted bond lengths. An anion's charge is Bader's, with its hydrogens'. A face's anions are those down to 1.2 Å under its outer layer of cations.", "space_group_within_0.05_A": "P1", "its_cut_leaves_two_like_faces": true, "the_crystal": {"coordination": 4.0, "bond_A": 1.966, "bader_charge_e": 1.27, "anions": ["8 O on 4 cations at 1.97 Å, -1.27 e"]}, "layers_of_cations_from_the_top": {"coordination": [4.0, 4.0, 4.0, 4.0, 4.0, 4.0], "bond_A": [1.97, 1.974, 1.97, 1.969, 1.974, 1.97], "bader_charge_e": [1.29, 1.27, 1.27, 1.27, 1.27, 1.29]}, "each_face's_anions_and_any_foreign_ones_inside": {"top": ["2 O on 4 cations at 1.98 Å, -1.27 e", "4 OH on 2 cations at 1.97 Å, -0.66 e"], "bottom": ["2 O on 4 cations at 1.98 Å, -1.27 e", "4 OH on 2 cations at 1.97 Å, -0.66 e"]}, "cell_A": [[6.509, 0.0, 0.0], [0.0, 5.492, 0.0], [0.0, 0.0, 33.2]], "fractional_positions": {"H": "0.9921 0.2827 0.7892; 0.7614 0.7881 0.7547; 0.4054 0.5073 0.7523; 0.1082 0.7286 0.7410; 0.8583 0.2272 0.2590; 0.1558 0.0056 0.2477; 0.5112 0.2867 0.2453; 0.7425 0.7822 0.2108", "O": "0.9716 0.1985 0.7641; 0.4602 0.3422 0.7561; 0.2503 0.7764 0.7355; 0.8134 0.6907 0.7328; 0.7492 0.1845 0.6812; 0.2452 0.1686 0.6776; 0.5118 0.6776 0.6545; 0.0007 0.6771 0.6527; 0.5022 0.2979 0.5959; 0.0001 0.2976 0.5948; 0.2550 0.7978 0.5712; 0.7522 0.7988 0.5703; 0.2528 0.1749 0.5125; 0.7529 0.1752 0.5117; 0.5019 0.6751 0.4879; 0.0038 0.6749 0.4877; 0.5020 0.2981 0.4293; 0.0054 0.2970 0.4289; 0.7507 0.7967 0.4052; 0.2516 0.7970 0.4039; 0.7511 0.1760 0.3473; 0.2619 0.1765 0.3453; 0.9952 0.6674 0.3223; 0.4995 0.6832 0.3188; 0.5636 0.1894 0.2672; 0.0005 0.2750 0.2644; 0.2107 0.8406 0.2439; 0.7220 0.6974 0.2358", "Zn": "0.2384 0.1368 0.7384; 0.7389 0.3408 0.7353; 0.7588 0.8244 0.6784; 0.2545 0.8016 0.6750; 0.4962 0.3105 0.6564; 0.9982 0.3117 0.6550; 0.5055 0.6644 0.5942; 0.0021 0.6646 0.5928; 0.2523 0.1634 0.5730; 0.7501 0.1638 0.5721; 0.2530 0.8095 0.5108; 0.7530 0.8093 0.5100; 0.5018 0.3096 0.4896; 0.0040 0.3092 0.4894; 0.4997 0.6631 0.4275; 0.0027 0.6625 0.4271; 0.7526 0.1637 0.4072; 0.2551 0.1634 0.4057; 0.7486 0.8107 0.3450; 0.2462 0.8094 0.3435; 0.0046 0.3004 0.3249; 0.5091 0.3232 0.3216; 0.4893 0.8394 0.2647; 0.9887 0.6354 0.2615"}}, "notes_on_the_results": {"doubts": ["It lies on another cut of the crystal than the one that breaks the fewest bonds, on which it ended higher or left its phase. Its cut leaves part of a rumpled layer on each face, so each of its layers here joins parts of two. Like films may lie on either cut, and a difference between them can be mainly due to that.", "The bare film that its change counts from lies on another cut of the crystal, so that change includes rearranging the film from one cut to the other."]}, "run_times": ["a crystal's r²SCAN+rVV10 relaxation in VASP, with steps from PET-MAD (8 atoms): 727 s on 16 vCPUs (AMD EPYC).", "a search of the faces with the learned potential PET-MAD, 7 runs (24 to 60 atoms): 52 to 345 s each on 16 vCPUs (AMD EPYC, Intel Xeon).", "a film's r²SCAN+rVV10 relaxation in VASP, with steps from PET-MAD (24 atoms): 644 s on 16 vCPUs (Intel Xeon).", "a film's r²SCAN+rVV10 relaxation in VASP, with steps from PET-MAD, 7 runs (60 atoms): 745 to 3,686 s each on 32 vCPUs (AMD EPYC, Intel Xeon).", "relaxations with the learned potential PET-MAD, 3 runs (24 to 60 atoms): 10 to 31 s each on 8 vCPUs (AMD EPYC).", "a film's single points in VASP, in r²SCAN+rVV10, r²SCAN, PBEsol and the LDA, with Bader's charges by critic2 (60 atoms): 1,951 s on 32 vCPUs (AMD EPYC).", "a film's one-shot HSE06 single point in VASP, after one in r²SCAN+rVV10 (60 atoms): 2,650 s on 32 vCPUs (AMD EPYC).", "a crystal's single points in VASP, in r²SCAN+rVV10, r²SCAN, PBEsol and the LDA, with Bader's charges by critic2, 2 runs (8 to 16 atoms): 324 to 472 s each on 16 vCPUs (AMD EPYC, Intel Xeon).", "a crystal's one-shot HSE06 single point in VASP, after one in r²SCAN+rVV10 (16 atoms): 389 s on 32 vCPUs (AMD EPYC).", "a crystal's one-shot HSE06 single point in VASP, after one in r²SCAN+rVV10, 2 runs (8 atoms): 255 to 351 s each on 16 vCPUs (AMD EPYC).", "a crystal's r²SCAN+rVV10 relaxation in VASP, with steps from PET-MAD (4 atoms): 283 s on 8 vCPUs (AMD EPYC).", "a crystal's single points in VASP, in r²SCAN+rVV10, r²SCAN, PBEsol and the LDA, with Bader's charges by critic2, 2 runs (4 to 8 atoms): 258 to 301 s each on 8 vCPUs (AMD EPYC).", "a crystal's one-shot HSE06 single point in VASP, after one in r²SCAN+rVV10 (4 atoms): 370 s on 8 vCPUs (AMD EPYC).", "a film's single points in VASP, in r²SCAN+rVV10, r²SCAN, PBEsol and the LDA, with Bader's charges by critic2 (24 atoms): 976 s on 16 vCPUs (Intel Xeon).", "a film's one-shot HSE06 single point in VASP, after one in r²SCAN+rVV10 (24 atoms): 760 s on 16 vCPUs (Intel Xeon).", "a molecule's r²SCAN+rVV10 relaxation in VASP, and its single points in the other functionals (3 atoms): 457 s on 16 vCPUs (AMD EPYC)."]}